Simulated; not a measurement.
{"fragment": "Ir(CH3C(O)CC(CH3)O)(acac)2", "formula": "IrC15H20O6", "covered_by": "B*, 38 in the cell, or 23.6 a nm²", "abbreviations": {"acac": "acetylacetonate, C5H7O2"}, "face": "Ir(111)", "about": "Part of a network of reactions for the thermal atomic layer deposition of Ir on itself. The slab was cut from the crystal at rev-vdW-DF2's lattice (a = 3.859 Å), and is 11.1 Å thick, with its lowest 67% of atoms held. In rev-vdW-DF2's tests of this slab with Cl, CO and an adatom, a finer k-mesh than the energies' moved an energy of adsorption by up to 0.02 eV (1.0%), a wider cell (where the site was the same) by 0.05 eV (2.3%), and more held layers by 0.06 eV (2.9%), where the percentages are of those energies' mean size.", "method": "Plane-wave PAW DFT in our DFT code. rev-vdW-DF2 made the structures and vibrations, from starts that learned potentials proposed, and r²SCAN+rVV10, optB88-vdW and RPBE are single points on those structures. optB88-vdW is close kin to rev-vdW-DF2, so their agreement shows little. RPBE has no dispersion, so it binds large fragments too weakly, to the slab and to each other. A star marks what is adsorbed. Energies are electronic, with no zero-point energy unless they say so. PET-MAD ran with D3 dispersion. The slab is Ir150, with its lowest 100 atoms held, in a cell of 1.61 nm² by 32.5 Å, with a dipole correction. Its k-mesh is 2×2 shifted for structures and 3×3 shifted for energies, which are extrapolated from a Gaussian smearing of 0.2 eV. Each energy had a search for lower electronic states. rev-vdW-DF2's also tested for a magnet, and the other methods have spin only where it found one. In a bond or a structure the slab's atoms are marked (s) and the layer's (l), and z is from the slab's highest atom under the layer alone. Atoms count as bonded within 1.22 times the sum of their covalent radii plus 0.1 Å, and hollows of different stacking aren't told apart. Wavenumbers are with the slab held still, so by the reduced mass the stretch of a bond to one of its atoms is too low, by up to about half where that atom is much the lighter. The layer is held still too, so the stretch of a heavy atom's bond to one of its light atoms can be several times too low. The layer serves as the surface. Its atoms stay near their places in the lowest arrangement found in which all touch the slab, and none of the slab's moves by over about 1.8 Å. Each energy is taken against that layer alone. Whatever the equation names is added to the whole layer. Whether such a layer would form, or last at a process's temperature, isn't tested here.", "the_layer_alone_in_rev-vdW-DF2": {"copies_by_their_bonds": {"B to 3 Ir": 15, "B to 2 Ir": 12, "B to 1 Ir": 11}, "contacts_of_bonding_length_between_copies": {"B–B": 60}}, "known_errors": ["Against 9 binding energies of H, O and small molecules on Ru, Rh and Ir, derived from measurements, the mean absolute error was 0.33 eV (29% of the mean size) in rev-vdW-DF2, 0.49 (43%) in r²SCAN+rVV10, 0.33 (29%) in optB88-vdW and 0.29 (25%) in RPBE. In rev-vdW-DF2, all of them were too strong. RPBE's error is mostly that of NH₃ and two alkanes, which it binds too weakly or not at all. In rev-vdW-DF2, 7 differences between them of over 0.2 eV (0.61 on average) were 25% off, and 100% had the right sign. So rev-vdW-DF2 missed our pass mark (0.2 eV and 25%, with differences under 50% off and 85% right in sign). Trends between faces are barely tested. No measured case had a halogen, a precursor or a large ligand, or was on Mo or a compound.", "In all 26 whole reactions that were checked against tabulated enthalpies (of metal halides, carbonyls and RuO₄), all four methods put the way from the gaseous precursor to the film too far uphill, by a mean 1.6 to 1.9 eV a molecule (47% to 57% of the mean size). Their spread doesn't show this error, and how it's shared among the steps is unknown.", "That check is of clean faces. Among spectators only two values were checked, water's binding among O on Ru and CO's barrier to burning among O on Rh (with 0.44 of a layer, against the measured 0.5), and the mean absolute error was 0.18 eV (20% of the mean size) in rev-vdW-DF2, 0.33 (37%) in r²SCAN+rVV10, 0.18 (21%) in optB88-vdW and 0.27 (30%) in RPBE. These are too few for a pass.", "A lower arrangement may exist. A fragment that is no step's reactant has seldom had such a start.", "Of 161 random states and tops on covered faces, a search twice as long from another seed found one lower by over 0.1 eV for 29 (18%), by 1.12 eV at most, and only a higher one for 25. It found one for 1 of the 2 that had none.", "In 14 random cases with no spin in the narrower cells, VASP's r²SCAN+rVV10 gave the saddles' heights over their two ends within 0.008 eV of this program's on average (1.0% of their mean size), and 0.04 eV at worst."], "search": "The learned potential PET-MAD relaxed 112 starts, and then 96 changes to the lowest. Another learned potential relaxed the lowest again, with more starts. DFT relaxed 2 of the proposed structures.", "reaction": "Ir(solid) + 15 CH4(g) + 6 H2O(g) → Ir(CH3C(O)CC(CH3)O)(acac)2* + 26 H2(g)", "its_energy_eV": {"covered": {"rev-vdW-DF2": 13.14, "r²SCAN+rVV10": 15.06, "optB88-vdW": 12.38, "RPBE": 19.56, "range": "7.18 eV, 48% of their mean size (2.68 eV without RPBE)", "signs": "agree"}, "clean": {"rev-vdW-DF2": 14.65, "r²SCAN+rVV10": 15.75, "optB88-vdW": 14.03, "RPBE": 22.19}}, "rise_from_the_clean_face_eV": {"rev-vdW-DF2": -1.51, "r²SCAN+rVV10": -0.68, "optB88-vdW": -1.65, "RPBE": -2.63, "range": "1.95 eV, 121% of their mean size (0.97 eV without RPBE)", "signs": "agree"}, "in_rev-vdW-DF2": {"bonded": "Ir to 3 B; O to 1 B (×2); C to 1 B (×2); C to 2 B", "bonded_on_the_clean_face": "Ir to 1 Ir; O to 1 Ir (×4); C to 1 Ir (×4)", "bonds_to_the_slab_Å": {"Ir1–B(l)": [2.03, 2.06, 2.28], "O7–B(l)": [1.43], "C22–B(l)": [1.69], "C36–B(l)": [1.59, 1.67], "C37–B(l)": [1.6], "O42–B(l)": [1.43]}, "own_bonds_Å": {"C2–C6": 1.49, "C6–O7": 1.32, "C6–C8": 1.38, "C8–C10": 1.42, "C10–C11": 1.51, "Ir1–O15": 2.15, "C10–O15": 1.26, "C16–C20": 1.49, "Ir1–O21": 2.04, "C20–O21": 1.27, "C20–C22": 1.46, "C22–C24": 1.5, "C24–C25": 1.5, "Ir1–O29": 2.29, "C24–O29": 1.24, "C30–C34": 1.51, "C34–O35": 1.23, "C34–C36": 1.51, "C36–C37": 1.53, "C37–C38": 1.51, "Ir1–O42": 2.15, "C37–O42": 1.51}, "bader_charge_e": -3.11, "bader_charges_e": {"Ir1": 0.58, "C2": 0.01, "C6": 0.66, "O7": -1.33, "C8": -0.03, "C10": 0.84, "C11": 0.0, "O15": -1.11, "C16": -0.0, "C20": 0.79, "O21": -1.05, "C22": -0.4, "C24": 0.91, "C25": -0.01, "O29": -1.09, "C30": -0.02, "C34": 0.96, "O35": -1.11, "C36": -1.05, "C37": -0.2, "C38": 0.05, "O42": -1.22}, "work_function_eV": {"the_layer_alone": 5.33, "with_it": 4.0}, "structure_Å": "Ir1 0.00 0.00 3.15; C2 -5.45 -2.01 4.37; H3 -5.62 -2.50 5.34; H4 -5.48 -2.77 3.57; H5 -6.25 -1.29 4.15; C6 -4.13 -1.31 4.32; O7 -4.03 -0.48 3.30; C8 -3.18 -1.51 5.30; H9 -3.44 -2.23 6.08; C10 -1.90 -0.89 5.41; C11 -0.97 -1.38 6.50; H12 -0.74 -2.44 6.36; H13 -0.05 -0.79 6.50; H14 -1.46 -1.28 7.48; O15 -1.54 0.05 4.65; C16 1.61 -3.79 4.48; H17 0.67 -4.29 4.22; H18 1.85 -3.94 5.55; H19 2.44 -4.25 3.90; C20 1.55 -2.34 4.16; O21 0.42 -1.89 3.78; C22 2.76 -1.53 4.21; H23 3.60 -2.08 4.66; C24 2.66 -0.13 4.74; C25 3.91 0.48 5.28; H26 4.63 0.57 4.44; H27 4.38 -0.16 6.04; H28 3.70 1.48 5.69; O29 1.63 0.55 4.66; C30 2.91 4.87 3.87; H31 3.36 4.82 2.87; H32 3.68 4.65 4.62; H33 2.56 5.90 4.03; C34 1.74 3.93 4.08; O35 1.53 3.46 5.19; C36 0.85 3.60 2.90; C37 -0.62 3.24 3.17; C38 -1.22 3.33 4.55; H39 -0.78 2.60 5.24; H40 -1.05 4.34 4.95; H41 -2.30 3.16 4.46; O42 -0.91 1.87 2.61; B(l) 1.90 -0.25 1.91; B(l) 0.34 0.05 1.11; B(l) -1.41 -0.77 1.91; B(l) -3.21 -0.27 2.15; B(l) 3.02 -1.34 2.55; B(l) 0.63 4.74 1.71; B(l) 1.60 2.87 1.70; B(l) -1.19 4.23 2.04; B(l) -1.02 2.13 1.21"}, "doubts": ["Some of these results are doubtful; see the notes after them."], "notes_on_the_results": {"doubts": ["Ir(CH3C(O)CC(CH3)O)(acac)2* moves an atom of the slab or the layer by 1.17 Å, so it doesn't simply lie on the face as that was cut."]}, "run_times": ["a search for a fragment's layers with the learned potential PET-MAD (188 atoms): 7,810 s on 16 vCPUs (Intel Xeon).", "anneals by molecular dynamics, and relaxations with a learned potential, and not DFT (188 atoms): 107 s on one shared H100.", "relaxations with a learned potential, and not DFT, 2 runs (188 to 230 atoms): 2 to 59 s each on one shared H100.", "rev-vdW-DF2 relaxation of a slab in our DFT code, 5 runs (188 atoms): 295 to 772 s each on 16 vCPUs (AMD EPYC, Intel Xeon).", "a run of our DFT code that needed more memory, 2 runs (188 atoms): 240 to 422 s each on 16 vCPUs (AMD EPYC, Intel Xeon).", "rev-vdW-DF2 single point on a slab in our DFT code, with a search for lower electronic states, 3 runs (188 to 230 atoms): 970 to 3,551 s each on 32 vCPUs (Intel Xeon).", "a search for a fragment's poses with the learned potential PET-MAD (230 atoms): 3,832 s on 16 vCPUs (Intel Xeon).", "rev-vdW-DF2 relaxation of a slab in our DFT code, 2 runs (230 atoms): 2,614 to 4,926 s each on 32 vCPUs (Intel Xeon).", "r²SCAN+rVV10 single point on a slab in our DFT code, with a search for lower electronic states (188 atoms): 811 s on 16 vCPUs (AMD EPYC).", "optB88-vdW single point on a slab in our DFT code, with a search for lower electronic states (188 atoms): 553 s on 16 vCPUs (Intel Xeon).", "RPBE single point on a slab in our DFT code, with a search for lower electronic states (188 atoms): 257 s on 16 vCPUs (AMD EPYC).", "rev-vdW-DF2 single point on a slab in our DFT code, with a search for lower electronic states (188 atoms): 225 s on 16 vCPUs (Intel Xeon).", "rev-vdW-DF2 force constants of an adsorbate by finite differences in our DFT code, 7 runs (230 atoms): 2,495 to 4,734 s each on 16 vCPUs (AMD EPYC, Intel Xeon).", "r²SCAN+rVV10 single point on a slab in our DFT code, with a search for lower electronic states (230 atoms): 639 s on 32 vCPUs (AMD EPYC).", "optB88-vdW single point on a slab in our DFT code, with a search for lower electronic states (230 atoms): 301 s on 32 vCPUs (Intel Xeon).", "RPBE single point on a slab in our DFT code, with a search for lower electronic states (230 atoms): 542 s on 32 vCPUs (Intel Xeon)."]}